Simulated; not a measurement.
{"material": "amorphous Ca₀.₆Hf₀.₄O₁.₄ on 4H-SiC", "family": "amorphous insulators on GaN and silicon carbide", "design": {"channel": "4H-SiC", "host": "Ca", "guest": "Hf", "share": 0.4, "nitrogen": 0}, "what": "one periodic stack of amorphous Ca₀.₆Hf₀.₄O₁.₄ and 4H-SiC(0001), with two interfaces", "formula": "Ca24Hf16C120H24O68Si120", "method": "Quenched from the melt with the learned potential PET-MAD, and partly relaxed in r²SCAN with the channel's inner planes held. The barriers use this stack's line-up, HSE06 edges for the channel, and dielectric-dependent PBE0 edges for the vibrating glass. The channel is two mirrored halves, whose backs are capped with hydrogen and face each other across a gap.", "check_against_measurements": {"summary": "Barriers for holes were compared with 18 photoemission values from three groups, mostly of simple oxides on GaN. A change of insulator within one group's values was 0.63 eV off, against 1.03 eV for predicting no change, but among the metal oxides alone it was hardly better than predicting no change. Barriers for electrons failed the same check (1.6 eV off, no better than no change), and oxynitrides, the interface's own dipole and the other properties are unchecked.", "properties": {"barrier for holes": {"bar": "missed, with an error in a change of 0.63 eV, where 0.5 was allowed and predicting no change gives 1.03", "least_change_taken_as_resolved": "0.65 eV"}}, "failed": {"barrier for electrons": "an error in a change of 1.63 eV, against a bar of 0.50 and 1.60 for predicting no change"}}, "known_limit": "Against 12 measured cases on GaN and SiC, ten of this method's conduction edges were within about 0.8 eV, as often high as low. MgO's was about 3 eV too low, and that of an oxide of Al and Ti 1.5 eV too high. So a change in the barrier for electrons between insulators was no better than predicting none.", "caveats": ["By our own rule, a cell is partly crystallised if its cations' strongest Bragg peak is over half a perfect crystal's. Glassy ones have 0.15 to 0.4 of it, and some lie between.", "The hybrid's gaps of these glasses can miss those of real films by about 2 eV either way. Silica's is 9.9 eV against a measured 8.9 (Afanas'ev and Stesmans, 2000), and MgO's barriers on GaN are 2.3 eV for holes and 0.1 for electrons, against a measured 1.2 and 2.8 (Supardan and colleagues, 2019)."], "quench_ps": 13.8, "partly_crystallised": false, "strongest_bragg_peak_of_the_cations": 0.381, "barriers_ev": {"electrons": -0.047, "holes": 2.866}, "r2scan_gap_at_one_k_point_ev": 1.858, "largest_force_left_ev_angstrom": 0.078, "structure_from_learned_potential": {"lattice_angstrom": [[9.228, 5.328, 0.0], [-9.228, 5.328, 0.0], [0.0, 0.0, 46.335]], "sites_fractional": [["Si", 0.9987, 0.4996, 0.5924], ["Si", 0.1672, 0.8385, 0.5927], ["Si", 0.9978, 0.0023, 0.5909], ["Si", 0.1708, 0.3356, 0.5919], ["Si", 0.332, 0.6669, 0.5935], ["Si", 0.3407, 0.1733, 0.5913], ["Si", 0.5051, 0.5077, 0.5925], ["Si", 0.6697, 0.8371, 0.5899], ["Si", 0.5011, 0.9999, 0.5924], ["Si", 0.6644, 0.3348, 0.5894], ["Si", 0.834, 0.6707, 0.5908], ["Si", 0.8305, 0.1666, 0.593], ["C", 0.166, 0.6689, 0.5793], ["C", 0.336, 0.0028, 0.5787], ["C", 0.1692, 0.1672, 0.5786], ["C", 0.3356, 0.5037, 0.5785], ["C", 0.4993, 0.8337, 0.5788], ["C", 0.5009, 0.339, 0.5771], ["C", 0.6694, 0.6706, 0.5772], ["C", 0.8341, 0.0038, 0.5771], ["C", 0.665, 0.1666, 0.5779], ["C", 0.8338, 0.5025, 0.5782], ["C", 0.0009, 0.8362, 0.5779], ["C", 0.0006, 0.334, 0.5789], ["Si", 0.1665, 0.6668, 0.5379], ["Si", 0.3339, 0.0004, 0.5375], ["Si", 0.1672, 0.1668, 0.5374], ["Si", 0.3337, 0.5009, 0.5377], ["Si", 0.4994, 0.8332, 0.5375], ["Si", 0.4996, 0.3343, 0.5368], ["Si", 0.6669, 0.667, 0.5369], ["Si", 0.8336, 0.001, 0.5369], ["Si", 0.6662, 0.166, 0.5372], ["Si", 0.8337, 0.5006, 0.5371], ["Si", 0.0002, 0.8337, 0.5372], ["Si", 0.0001, 0.3334, 0.5378], ["C", 0.1667, 0.5, 0.5236], ["C", 0.3333, 0.8333, 0.5236], ["C", 0.1667, 1.0, 0.5236], ["C", 0.3333, 0.3333, 0.5236], ["C", 0.5, 0.6667, 0.5236], ["C", 0.5, 0.1667, 0.5236], ["C", 0.6667, 0.5, 0.5236], ["C", 0.8333, 0.8333, 0.5236], ["C", 0.6667, 1.0, 0.5236], ["C", 0.8333, 0.3333, 0.5236], ["C", 0.0, 0.6667, 0.5236], ["C", 0.0, 0.1667, 0.5236], ["Si", 0.1667, 0.5, 0.4828], ["Si", 0.3333, 0.8333, 0.4828], ["Si", 0.1667, 1.0, 0.4828], ["Si", 0.3333, 0.3333, 0.4828], ["Si", 0.5, 0.6667, 0.4828], ["Si", 0.5, 0.1667, 0.4828], ["Si", 0.6667, 0.5, 0.4828], ["Si", 0.8333, 0.8333, 0.4828], ["Si", 0.6667, 1.0, 0.4828], ["Si", 0.8333, 0.3333, 0.4828], ["Si", 0.0, 0.6667, 0.4828], ["Si", 0.0, 0.1667, 0.4828], ["C", 0.1667, 0.6667, 0.4691], ["C", 0.3333, 0.0, 0.4691], ["C", 0.1667, 0.1667, 0.4691], ["C", 0.3333, 0.5, 0.4691], ["C", 0.5, 0.8333, 0.4691], ["C", 0.5, 0.3333, 0.4691], ["C", 0.6667, 0.6667, 0.4691], ["C", 0.8333, 0.0, 0.4691], ["C", 0.6667, 0.1667, 0.4691], ["C", 0.8333, 0.5, 0.4691], ["C", 0.0, 0.8333, 0.4691], ["C", 0.0, 0.3333, 0.4691], ["Si", 0.1667, 0.6667, 0.4284], ["Si", 0.3333, 0.0, 0.4284], ["Si", 0.1667, 0.1667, 0.4284], ["Si", 0.3333, 0.5, 0.4284], ["Si", 0.5, 0.8333, 0.4284], ["Si", 0.5, 0.3333, 0.4284], ["Si", 0.6667, 0.6667, 0.4284], ["Si", 0.8333, 0.0, 0.4284], ["Si", 0.6667, 0.1667, 0.4284], ["Si", 0.8333, 0.5, 0.4284], ["Si", 0.0, 0.8333, 0.4284], ["Si", 0.0, 0.3333, 0.4284], ["C", 1.0, 0.5, 0.415], ["C", 0.1667, 0.8333, 0.415], ["C", 0.0, 0.0, 0.415], ["C", 0.1667, 0.3333, 0.415], ["C", 0.3333, 0.6667, 0.415], ["C", 0.3333, 0.1667, 0.415], ["C", 0.5, 0.5, 0.415], ["C", 0.6667, 0.8333, 0.415], ["C", 0.5, 1.0, 0.415], ["C", 0.6667, 0.3333, 0.415], ["C", 0.8333, 0.6667, 0.415], ["C", 0.8333, 0.1667, 0.415], ["Si", 1.0, 0.5, 0.3741], ["Si", 0.1667, 0.8333, 0.3741], ["Si", 0.0, 0.0, 0.3741], ["Si", 0.1667, 0.3333, 0.3741], ["Si", 0.3333, 0.6667, 0.3741], ["Si", 0.3333, 0.1667, 0.3741], ["Si", 0.5, 0.5, 0.3741], ["Si", 0.6667, 0.8333, 0.3741], ["Si", 0.5, 1.0, 0.3741], ["Si", 0.6667, 0.3333, 0.3741], ["Si", 0.8333, 0.6667, 0.3741], ["Si", 0.8333, 0.1667, 0.3741], ["C", 0.1667, 0.6667, 0.3605], ["C", 0.3333, 0.0, 0.3605], ["C", 0.1667, 0.1667, 0.3605], ["C", 0.3333, 0.5, 0.3605], ["C", 0.5, 0.8333, 0.3605], ["C", 0.5, 0.3333, 0.3605], ["C", 0.6667, 0.6667, 0.3605], ["C", 0.8333, 0.0, 0.3605], ["C", 0.6667, 0.1667, 0.3605], ["C", 0.8333, 0.5, 0.3605], ["C", 0.0, 0.8333, 0.3605], ["C", 0.0, 0.3333, 0.3605], ["H", 0.1667, 0.6667, 0.3374], ["H", 0.3333, 0.0, 0.3374], ["H", 0.1667, 0.1667, 0.3374], ["H", 0.3333, 0.5, 0.3374], ["H", 0.5, 0.8333, 0.3374], ["H", 0.5, 0.3333, 0.3374], ["H", 0.6667, 0.6667, 0.3374], ["H", 0.8333, 0.0, 0.3374], ["H", 0.6667, 0.1667, 0.3374], ["H", 0.8333, 0.5, 0.3374], ["H", 0.0, 0.8333, 0.3374], ["H", 0.0, 0.3333, 0.3374], ["Si", 0.0067, 0.5002, 0.9993], ["Si", 0.1693, 0.8345, 0.0001], ["Si", 0.0009, 0.9988, 0.9999], ["Si", 0.165, 0.3327, 0.0018], ["Si", 0.3328, 0.6681, 0.0007], ["Si", 0.3327, 0.1669, 0.0005], ["Si", 0.4935, 0.4961, 0.9989], ["Si", 0.6667, 0.8325, 0.9986], ["Si", 0.4979, 0.0011, 0.9997], ["Si", 0.6587, 0.3277, 0.9984], ["Si", 0.8335, 0.6648, 0.0001], ["Si", 0.833, 0.1697, 0.9988], ["C", 0.1669, 0.6679, 0.014], ["C", 0.333, 0.001, 0.0139], ["C", 0.1663, 0.1663, 0.0139], ["C", 0.331, 0.5007, 0.0139], ["C", 0.5002, 0.8346, 0.0129], ["C", 0.4981, 0.3328, 0.0136], ["C", 0.6645, 0.6643, 0.0129], ["C", 0.8337, 0.0007, 0.0125], ["C", 0.6643, 0.1658, 0.0131], ["C", 0.8328, 0.4949, 0.0117], ["C", 0.0011, 0.8327, 0.0135], ["C", 0.9997, 0.3332, 0.014], ["Si", 0.1664, 0.6667, 0.0545], ["Si", 0.3335, 0.0003, 0.0544], ["Si", 0.1665, 0.1665, 0.0545], ["Si", 0.3332, 0.5004, 0.0545], ["Si", 0.5003, 0.8338, 0.054], ["Si", 0.5002, 0.3334, 0.0541], ["Si", 0.6661, 0.6663, 0.0537], ["Si", 0.8333, 0.0, 0.0537], ["Si", 0.6661, 0.1666, 0.0539], ["Si", 0.8329, 0.4984, 0.0535], ["Si", 0.0002, 0.8333, 0.0542], ["Si", 0.9996, 0.3333, 0.0544], ["C", 0.1667, 0.5, 0.0678], ["C", 0.3333, 0.8333, 0.0678], ["C", 0.1667, 1.0, 0.0678], ["C", 0.3333, 0.3333, 0.0678], ["C", 0.5, 0.6667, 0.0678], ["C", 0.5, 0.1667, 0.0678], ["C", 0.6667, 0.5, 0.0678], ["C", 0.8333, 0.8333, 0.0678], ["C", 0.6667, 1.0, 0.0678], ["C", 0.8333, 0.3333, 0.0678], ["C", 0.0, 0.6667, 0.0678], ["C", 0.0, 0.1667, 0.0678], ["Si", 0.1667, 0.5, 0.1087], ["Si", 0.3333, 0.8333, 0.1087], ["Si", 0.1667, 1.0, 0.1087], ["Si", 0.3333, 0.3333, 0.1087], ["Si", 0.5, 0.6667, 0.1087], ["Si", 0.5, 0.1667, 0.1087], ["Si", 0.6667, 0.5, 0.1087], ["Si", 0.8333, 0.8333, 0.1087], ["Si", 0.6667, 1.0, 0.1087], ["Si", 0.8333, 0.3333, 0.1087], ["Si", 0.0, 0.6667, 0.1087], ["Si", 0.0, 0.1667, 0.1087], ["C", 0.1667, 0.6667, 0.1223], ["C", 0.3333, 0.0, 0.1223], ["C", 0.1667, 0.1667, 0.1223], ["C", 0.3333, 0.5, 0.1223], ["C", 0.5, 0.8333, 0.1223], ["C", 0.5, 0.3333, 0.1223], ["C", 0.6667, 0.6667, 0.1223], ["C", 0.8333, 0.0, 0.1223], ["C", 0.6667, 0.1667, 0.1223], ["C", 0.8333, 0.5, 0.1223], ["C", 0.0, 0.8333, 0.1223], ["C", 0.0, 0.3333, 0.1223], ["Si", 0.1667, 0.6667, 0.163], ["Si", 0.3333, 0.0, 0.163], ["Si", 0.1667, 0.1667, 0.163], ["Si", 0.3333, 0.5, 0.163], ["Si", 0.5, 0.8333, 0.163], ["Si", 0.5, 0.3333, 0.163], ["Si", 0.6667, 0.6667, 0.163], ["Si", 0.8333, 0.0, 0.163], ["Si", 0.6667, 0.1667, 0.163], ["Si", 0.8333, 0.5, 0.163], ["Si", 0.0, 0.8333, 0.163], ["Si", 0.0, 0.3333, 0.163], ["C", 1.0, 0.5, 0.1765], ["C", 0.1667, 0.8333, 0.1765], ["C", 0.0, 0.0, 0.1765], ["C", 0.1667, 0.3333, 0.1765], ["C", 0.3333, 0.6667, 0.1765], ["C", 0.3333, 0.1667, 0.1765], ["C", 0.5, 0.5, 0.1765], ["C", 0.6667, 0.8333, 0.1765], ["C", 0.5, 1.0, 0.1765], ["C", 0.6667, 0.3333, 0.1765], ["C", 0.8333, 0.6667, 0.1765], ["C", 0.8333, 0.1667, 0.1765], ["Si", 1.0, 0.5, 0.2174], ["Si", 0.1667, 0.8333, 0.2174], ["Si", 0.0, 0.0, 0.2174], ["Si", 0.1667, 0.3333, 0.2174], ["Si", 0.3333, 0.6667, 0.2174], ["Si", 0.3333, 0.1667, 0.2174], ["Si", 0.5, 0.5, 0.2174], ["Si", 0.6667, 0.8333, 0.2174], ["Si", 0.5, 1.0, 0.2174], ["Si", 0.6667, 0.3333, 0.2174], ["Si", 0.8333, 0.6667, 0.2174], ["Si", 0.8333, 0.1667, 0.2174], ["C", 0.1667, 0.6667, 0.231], ["C", 0.3333, 0.0, 0.231], ["C", 0.1667, 0.1667, 0.231], ["C", 0.3333, 0.5, 0.231], ["C", 0.5, 0.8333, 0.231], ["C", 0.5, 0.3333, 0.231], ["C", 0.6667, 0.6667, 0.231], ["C", 0.8333, 0.0, 0.231], ["C", 0.6667, 0.1667, 0.231], ["C", 0.8333, 0.5, 0.231], ["C", 0.0, 0.8333, 0.231], ["C", 0.0, 0.3333, 0.231], ["H", 0.1667, 0.6667, 0.2541], ["H", 0.3333, 0.0, 0.2541], ["H", 0.1667, 0.1667, 0.2541], ["H", 0.3333, 0.5, 0.2541], ["H", 0.5, 0.8333, 0.2541], ["H", 0.5, 0.3333, 0.2541], ["H", 0.6667, 0.6667, 0.2541], ["H", 0.8333, 0.0, 0.2541], ["H", 0.6667, 0.1667, 0.2541], ["H", 0.8333, 0.5, 0.2541], ["H", 0.0, 0.8333, 0.2541], ["H", 0.0, 0.3333, 0.2541], ["O", 0.3408, 0.8683, 0.7948], ["O", 0.8615, 0.5964, 0.9101], ["Ca", 0.9037, 0.6127, 0.7851], ["Ca", 0.151, 0.6747, 0.6553], ["O", 0.0779, 0.0065, 0.7386], ["Ca", 0.3583, 0.9015, 0.8404], ["O", 0.1648, 0.3307, 0.9656], ["Hf", 0.5643, 0.6576, 0.8116], ["O", 0.8334, 0.1684, 0.8519], ["O", 0.4693, 0.0009, 0.9106], ["O", 0.8641, 0.1173, 0.7857], ["Hf", 0.2399, 0.4676, 0.711], ["O", 0.0325, 0.89, 0.8025], ["O", 0.8186, 0.1597, 0.6275], ["O", 0.1288, 0.4244, 0.7474], ["O", 0.833, 0.1866, 0.9644], ["O", 0.9833, 0.994, 0.6266], ["O", 0.5196, 0.52, 0.6271], ["O", 0.3499, 0.6689, 0.9118], ["Ca", 0.3077, 0.2897, 0.8723], ["O", 0.0146, 0.4689, 0.7986], ["O", 0.5881, 0.3068, 0.8981], ["O", 0.3246, 0.6702, 0.9648], ["O", 0.9886, 0.4948, 0.628], ["O", 0.072, 0.1038, 0.859], ["Ca", 0.0024, 0.3056, 0.6535], ["O", 0.9517, 0.6534, 0.688], ["Ca", 0.5811, 0.2987, 0.7938], ["Ca", 0.9534, 0.0884, 0.7104], ["Hf", 0.021, 0.6192, 0.883], ["O", 0.0435, 0.4573, 0.905], ["O", 0.5653, 0.1491, 0.8351], ["O", 0.1674, 0.8522, 0.6278], ["Ca", 0.1734, 0.0314, 0.6544], ["O", 0.3791, 0.1175, 0.6829], ["O", 0.7643, 0.8415, 0.8249], ["O", 0.6673, 0.7537, 0.8976], ["Ca", 0.3102, 0.2045, 0.721], ["Ca", 0.6861, 0.0148, 0.8193], ["O", 0.9581, 0.756, 0.8619], ["O", 0.1508, 0.2579, 0.69], ["Hf", 0.7039, 0.2479, 0.8689], ["Hf", 0.4861, 0.693, 0.8789], ["O", 0.5926, 0.7621, 0.7747], ["Ca", 0.6272, 0.2008, 0.727], ["Ca", 0.6538, 0.6396, 0.9406], ["O", 0.1665, 0.7789, 0.909], ["O", 0.3302, 0.6725, 0.6289], ["Ca", 0.337, 0.7058, 0.7656], ["Hf", 0.9886, 0.2312, 0.8822], ["Ca", 0.5888, 0.6702, 0.7239], ["Hf", 0.9634, 0.9133, 0.8403], ["Hf", 0.8263, 0.8314, 0.6517], ["Hf", 0.3327, 0.832, 0.9357], ["Ca", 0.9532, 0.491, 0.7179], ["Ca", 0.8062, 0.4936, 0.6544], ["Ca", 0.2278, 0.96, 0.7721], ["O", 0.6538, 0.5364, 0.8047], ["Hf", 0.5305, 0.1713, 0.6525], ["O", 0.7816, 0.3726, 0.7631], ["Ca", 0.7461, 0.0141, 0.932], ["O", 0.1514, 0.377, 0.8552], ["O", 0.6886, 0.8076, 0.6833], ["O", 0.439, 0.1751, 0.7562], ["O", 0.3632, 0.1857, 0.6274], ["O", 0.2175, 0.3497, 0.9111], ["O", 0.5109, 0.8096, 0.8445], ["O", 0.6651, 0.8312, 0.9636], ["O", 0.1846, 0.8375, 0.9646], ["O", 0.6873, 0.2855, 0.6815], ["O", 0.854, 0.2196, 0.7274], ["Ca", 0.003, 0.8123, 0.9347], ["O", 0.0195, 0.004, 0.9645], ["O", 0.633, 0.3094, 0.9627], ["O", 0.0355, 0.5009, 0.964], ["O", 0.9806, 0.9231, 0.6832], ["O", 0.6799, 0.8422, 0.6254], ["O", 0.106, 0.4936, 0.6855], ["O", 0.3454, 0.5628, 0.8041], ["O", 0.0785, 0.7221, 0.7461], ["O", 0.4834, 0.0018, 0.9639], ["O", 0.8327, 0.679, 0.627], ["Hf", 0.1914, 0.4927, 0.9362], ["O", 0.8114, 0.7232, 0.7424], ["Ca", 0.7167, 0.5723, 0.8723], ["Hf", 0.476, 0.1725, 0.9315], ["O", 0.3791, 0.679, 0.7169], ["O", 0.4731, 0.4841, 0.9645], ["O", 0.4205, 0.4451, 0.7071], ["O", 0.5028, 0.9996, 0.6293], ["Ca", 0.3609, 0.3747, 0.6565], ["Ca", 0.856, 0.906, 0.7748], ["Ca", 0.5151, 0.8137, 0.6568], ["O", 0.1808, 0.6694, 0.8514], ["O", 0.8398, 0.4496, 0.859], ["O", 0.7968, 0.2091, 0.9034], ["O", 0.6524, 0.3304, 0.6247], ["Ca", 0.837, 0.3916, 0.9359], ["O", 0.4878, 0.5337, 0.8576], ["Hf", 0.9857, 0.8019, 0.7196], ["O", 0.9774, 0.0911, 0.9136], ["Hf", 0.9295, 0.303, 0.7676], ["Hf", 0.1611, 0.1724, 0.9379], ["Hf", 0.1704, 0.5158, 0.8266], ["O", 0.3277, 0.1655, 0.9647], ["O", 0.2902, 0.1378, 0.9113], ["O", 0.8398, 0.6665, 0.9655], ["O", 0.1799, 0.3305, 0.6268]]}, "structure_after_r2scan": {"lattice_angstrom": [[9.228, 5.328, 0.0], [-9.228, 5.328, 0.0], [0.0, 0.0, 46.335]], "sites_fractional": [["Si", 0.998, 0.4979, 0.5923], ["Si", 0.1664, 0.8366, 0.5926], ["Si", 0.997, 0.001, 0.5908], ["Si", 0.1696, 0.3346, 0.5918], ["Si", 0.3315, 0.6653, 0.5931], ["Si", 0.3395, 0.172, 0.5913], ["Si", 0.5046, 0.506, 0.5923], ["Si", 0.6692, 0.8358, 0.5893], ["Si", 0.5009, 0.9994, 0.5917], ["Si", 0.6636, 0.333, 0.5892], ["Si", 0.8332, 0.6693, 0.5906], ["Si", 0.83, 0.1652, 0.5928], ["C", 0.1654, 0.6675, 0.5793], ["C", 0.3351, 0.0017, 0.5788], ["C", 0.1683, 0.1662, 0.5787], ["C", 0.335, 0.5022, 0.5785], ["C", 0.4988, 0.8327, 0.5786], ["C", 0.5001, 0.3374, 0.5771], ["C", 0.6686, 0.6692, 0.577], ["C", 0.8337, 0.0029, 0.577], ["C", 0.6651, 0.166, 0.5777], ["C", 0.8332, 0.5012, 0.5783], ["C", 0.0004, 0.8352, 0.578], ["C", 1.0, 0.3328, 0.5788], ["Si", 0.1664, 0.6665, 0.5379], ["Si", 0.3337, 0.0003, 0.5375], ["Si", 0.1671, 0.1664, 0.5374], ["Si", 0.3336, 0.5006, 0.5376], ["Si", 0.4993, 0.833, 0.5373], ["Si", 0.4994, 0.334, 0.5368], ["Si", 0.6668, 0.6667, 0.5368], ["Si", 0.8337, 0.0009, 0.5368], ["Si", 0.6662, 0.1659, 0.5371], ["Si", 0.8336, 0.5004, 0.5371], ["Si", 0.0, 0.8335, 0.5372], ["Si", 1.0, 0.3332, 0.5377], ["C", 0.1667, 0.5, 0.5236], ["C", 0.3333, 0.8333, 0.5236], ["C", 0.1667, 1.0, 0.5236], ["C", 0.3333, 0.3333, 0.5236], ["C", 0.5, 0.6667, 0.5236], ["C", 0.5, 0.1667, 0.5236], ["C", 0.6667, 0.5, 0.5236], ["C", 0.8333, 0.8333, 0.5236], ["C", 0.6667, 1.0, 0.5236], ["C", 0.8333, 0.3333, 0.5236], ["C", 0.0, 0.6667, 0.5236], ["C", 0.0, 0.1667, 0.5236], ["Si", 0.1667, 0.5, 0.4828], ["Si", 0.3333, 0.8333, 0.4828], ["Si", 0.1667, 1.0, 0.4828], ["Si", 0.3333, 0.3333, 0.4828], ["Si", 0.5, 0.6667, 0.4828], ["Si", 0.5, 0.1667, 0.4828], ["Si", 0.6667, 0.5, 0.4828], ["Si", 0.8333, 0.8333, 0.4828], ["Si", 0.6667, 1.0, 0.4828], ["Si", 0.8333, 0.3333, 0.4828], ["Si", 0.0, 0.6667, 0.4828], ["Si", 0.0, 0.1667, 0.4828], ["C", 0.1667, 0.6667, 0.4691], ["C", 0.3333, 0.0, 0.4691], ["C", 0.1667, 0.1667, 0.4691], ["C", 0.3333, 0.5, 0.4691], ["C", 0.5, 0.8333, 0.4691], ["C", 0.5, 0.3333, 0.4691], ["C", 0.6667, 0.6667, 0.4691], ["C", 0.8333, 0.0, 0.4691], ["C", 0.6667, 0.1667, 0.4691], ["C", 0.8333, 0.5, 0.4691], ["C", 0.0, 0.8333, 0.4691], ["C", 0.0, 0.3333, 0.4691], ["Si", 0.1667, 0.6667, 0.4284], ["Si", 0.3333, 0.0, 0.4284], ["Si", 0.1667, 0.1667, 0.4284], ["Si", 0.3333, 0.5, 0.4284], ["Si", 0.5, 0.8333, 0.4284], ["Si", 0.5, 0.3333, 0.4284], ["Si", 0.6667, 0.6667, 0.4284], ["Si", 0.8333, 0.0, 0.4284], ["Si", 0.6667, 0.1667, 0.4284], ["Si", 0.8333, 0.5, 0.4284], ["Si", 0.0, 0.8333, 0.4284], ["Si", 0.0, 0.3333, 0.4284], ["C", 1.0, 0.5, 0.415], ["C", 0.1667, 0.8333, 0.415], ["C", 0.0, 0.0, 0.415], ["C", 0.1667, 0.3333, 0.415], ["C", 0.3333, 0.6667, 0.415], ["C", 0.3333, 0.1667, 0.415], ["C", 0.5, 0.5, 0.415], ["C", 0.6667, 0.8333, 0.415], ["C", 0.5, 1.0, 0.415], ["C", 0.6667, 0.3333, 0.415], ["C", 0.8333, 0.6667, 0.415], ["C", 0.8333, 0.1667, 0.415], ["Si", 1.0, 0.5, 0.3741], ["Si", 0.1667, 0.8333, 0.3741], ["Si", 0.0, 0.0, 0.3741], ["Si", 0.1667, 0.3333, 0.3741], ["Si", 0.3333, 0.6667, 0.3741], ["Si", 0.3333, 0.1667, 0.3741], ["Si", 0.5, 0.5, 0.3741], ["Si", 0.6667, 0.8333, 0.3741], ["Si", 0.5, 1.0, 0.3741], ["Si", 0.6667, 0.3333, 0.3741], ["Si", 0.8333, 0.6667, 0.3741], ["Si", 0.8333, 0.1667, 0.3741], ["C", 0.1667, 0.6667, 0.3605], ["C", 0.3333, 0.0, 0.3605], ["C", 0.1667, 0.1667, 0.3605], ["C", 0.3333, 0.5, 0.3605], ["C", 0.5, 0.8333, 0.3605], ["C", 0.5, 0.3333, 0.3605], ["C", 0.6667, 0.6667, 0.3605], ["C", 0.8333, 0.0, 0.3605], ["C", 0.6667, 0.1667, 0.3605], ["C", 0.8333, 0.5, 0.3605], ["C", 0.0, 0.8333, 0.3605], ["C", 0.0, 0.3333, 0.3605], ["H", 0.1667, 0.6667, 0.3374], ["H", 0.3333, 0.0, 0.3374], ["H", 0.1667, 0.1667, 0.3374], ["H", 0.3333, 0.5, 0.3374], ["H", 0.5, 0.8333, 0.3374], ["H", 0.5, 0.3333, 0.3374], ["H", 0.6667, 0.6667, 0.3374], ["H", 0.8333, 0.0, 0.3374], ["H", 0.6667, 0.1667, 0.3374], ["H", 0.8333, 0.5, 0.3374], ["H", 0.0, 0.8333, 0.3374], ["H", 0.0, 0.3333, 0.3374], ["Si", 0.0071, 0.4989, 0.9994], ["Si", 0.1699, 0.8332, 0.0002], ["Si", 0.0006, 0.997, 1.0], ["Si", 0.1646, 0.3307, 0.0021], ["Si", 0.3327, 0.6663, 0.001], ["Si", 0.3331, 0.1659, 0.0009], ["Si", 0.4927, 0.4946, 0.9991], ["Si", 0.6663, 0.831, 0.9989], ["Si", 0.4981, 0.9998, 0.9999], ["Si", 0.6589, 0.3269, 0.9987], ["Si", 0.8337, 0.6635, 0.0001], ["Si", 0.8328, 0.1684, 0.9992], ["C", 0.1671, 0.6668, 0.014], ["C", 0.3332, 0.9999, 0.0139], ["C", 0.1661, 0.1646, 0.0139], ["C", 0.3306, 0.4991, 0.014], ["C", 0.5001, 0.8333, 0.0129], ["C", 0.4983, 0.3322, 0.0136], ["C", 0.6645, 0.6631, 0.0128], ["C", 0.8336, 0.9994, 0.0124], ["C", 0.6644, 0.1648, 0.0131], ["C", 0.8333, 0.4941, 0.0115], ["C", 0.0013, 0.8314, 0.0133], ["C", 0.9996, 0.3318, 0.0141], ["Si", 0.1664, 0.6665, 0.0545], ["Si", 0.3334, 0.0, 0.0545], ["Si", 0.1664, 0.1661, 0.0546], ["Si", 0.3331, 0.5001, 0.0546], ["Si", 0.5002, 0.8335, 0.054], ["Si", 0.5001, 0.3333, 0.0542], ["Si", 0.666, 0.6659, 0.0537], ["Si", 0.8333, 0.9998, 0.0537], ["Si", 0.666, 0.1663, 0.054], ["Si", 0.8331, 0.4981, 0.0535], ["Si", 0.0003, 0.833, 0.0542], ["Si", 0.9996, 0.3331, 0.0545], ["C", 0.1667, 0.5, 0.0678], ["C", 0.3333, 0.8333, 0.0678], ["C", 0.1667, 1.0, 0.0678], ["C", 0.3333, 0.3333, 0.0678], ["C", 0.5, 0.6667, 0.0678], ["C", 0.5, 0.1667, 0.0678], ["C", 0.6667, 0.5, 0.0678], ["C", 0.8333, 0.8333, 0.0678], ["C", 0.6667, 1.0, 0.0678], ["C", 0.8333, 0.3333, 0.0678], ["C", 0.0, 0.6667, 0.0678], ["C", 0.0, 0.1667, 0.0678], ["Si", 0.1667, 0.5, 0.1087], ["Si", 0.3333, 0.8333, 0.1087], ["Si", 0.1667, 1.0, 0.1087], ["Si", 0.3333, 0.3333, 0.1087], ["Si", 0.5, 0.6667, 0.1087], ["Si", 0.5, 0.1667, 0.1087], ["Si", 0.6667, 0.5, 0.1087], ["Si", 0.8333, 0.8333, 0.1087], ["Si", 0.6667, 1.0, 0.1087], ["Si", 0.8333, 0.3333, 0.1087], ["Si", 0.0, 0.6667, 0.1087], ["Si", 0.0, 0.1667, 0.1087], ["C", 0.1667, 0.6667, 0.1223], ["C", 0.3333, 0.0, 0.1223], ["C", 0.1667, 0.1667, 0.1223], ["C", 0.3333, 0.5, 0.1223], ["C", 0.5, 0.8333, 0.1223], ["C", 0.5, 0.3333, 0.1223], ["C", 0.6667, 0.6667, 0.1223], ["C", 0.8333, 0.0, 0.1223], ["C", 0.6667, 0.1667, 0.1223], ["C", 0.8333, 0.5, 0.1223], ["C", 0.0, 0.8333, 0.1223], ["C", 0.0, 0.3333, 0.1223], ["Si", 0.1667, 0.6667, 0.163], ["Si", 0.3333, 0.0, 0.163], ["Si", 0.1667, 0.1667, 0.163], ["Si", 0.3333, 0.5, 0.163], ["Si", 0.5, 0.8333, 0.163], ["Si", 0.5, 0.3333, 0.163], ["Si", 0.6667, 0.6667, 0.163], ["Si", 0.8333, 0.0, 0.163], ["Si", 0.6667, 0.1667, 0.163], ["Si", 0.8333, 0.5, 0.163], ["Si", 0.0, 0.8333, 0.163], ["Si", 0.0, 0.3333, 0.163], ["C", 1.0, 0.5, 0.1765], ["C", 0.1667, 0.8333, 0.1765], ["C", 0.0, 0.0, 0.1765], ["C", 0.1667, 0.3333, 0.1765], ["C", 0.3333, 0.6667, 0.1765], ["C", 0.3333, 0.1667, 0.1765], ["C", 0.5, 0.5, 0.1765], ["C", 0.6667, 0.8333, 0.1765], ["C", 0.5, 1.0, 0.1765], ["C", 0.6667, 0.3333, 0.1765], ["C", 0.8333, 0.6667, 0.1765], ["C", 0.8333, 0.1667, 0.1765], ["Si", 1.0, 0.5, 0.2174], ["Si", 0.1667, 0.8333, 0.2174], ["Si", 0.0, 0.0, 0.2174], ["Si", 0.1667, 0.3333, 0.2174], ["Si", 0.3333, 0.6667, 0.2174], ["Si", 0.3333, 0.1667, 0.2174], ["Si", 0.5, 0.5, 0.2174], ["Si", 0.6667, 0.8333, 0.2174], ["Si", 0.5, 1.0, 0.2174], ["Si", 0.6667, 0.3333, 0.2174], ["Si", 0.8333, 0.6667, 0.2174], ["Si", 0.8333, 0.1667, 0.2174], ["C", 0.1667, 0.6667, 0.231], ["C", 0.3333, 0.0, 0.231], ["C", 0.1667, 0.1667, 0.231], ["C", 0.3333, 0.5, 0.231], ["C", 0.5, 0.8333, 0.231], ["C", 0.5, 0.3333, 0.231], ["C", 0.6667, 0.6667, 0.231], ["C", 0.8333, 0.0, 0.231], ["C", 0.6667, 0.1667, 0.231], ["C", 0.8333, 0.5, 0.231], ["C", 0.0, 0.8333, 0.231], ["C", 0.0, 0.3333, 0.231], ["H", 0.1667, 0.6667, 0.2541], ["H", 0.3333, 0.0, 0.2541], ["H", 0.1667, 0.1667, 0.2541], ["H", 0.3333, 0.5, 0.2541], ["H", 0.5, 0.8333, 0.2541], ["H", 0.5, 0.3333, 0.2541], ["H", 0.6667, 0.6667, 0.2541], ["H", 0.8333, 0.0, 0.2541], ["H", 0.6667, 0.1667, 0.2541], ["H", 0.8333, 0.5, 0.2541], ["H", 0.0, 0.8333, 0.2541], ["H", 0.0, 0.3333, 0.2541], ["O", 0.3454, 0.8612, 0.7954], ["O", 0.8663, 0.5878, 0.9105], ["Ca", 0.904, 0.5934, 0.7875], ["Ca", 0.1504, 0.669, 0.655], ["O", 0.0832, 0.9963, 0.7381], ["Ca", 0.3555, 0.8883, 0.8413], ["O", 0.1642, 0.3262, 0.9659], ["Hf", 0.5643, 0.6404, 0.8129], ["O", 0.8291, 0.1506, 0.8528], ["O", 0.4716, 0.9969, 0.9105], ["O", 0.8517, 0.0965, 0.7846], ["Hf", 0.2376, 0.4559, 0.7119], ["O", 0.0311, 0.8766, 0.8028], ["O", 0.818, 0.1576, 0.6274], ["O", 0.1227, 0.399, 0.7478], ["O", 0.8339, 0.1849, 0.9646], ["O", 0.9826, 0.9921, 0.6267], ["O", 0.5198, 0.5169, 0.627], ["O", 0.3551, 0.6635, 0.9122], ["Ca", 0.3057, 0.2752, 0.8727], ["O", 0.0115, 0.4495, 0.7986], ["O", 0.5899, 0.301, 0.8984], ["O", 0.326, 0.6671, 0.9649], ["O", 0.9878, 0.4914, 0.628], ["O", 0.0744, 0.0886, 0.8591], ["Ca", 0.0, 0.301, 0.6535], ["O", 0.9511, 0.6428, 0.6883], ["Ca", 0.5764, 0.2804, 0.7937], ["Ca", 0.9519, 0.0774, 0.7108], ["Hf", 0.0223, 0.6073, 0.8835], ["O", 0.0457, 0.4462, 0.905], ["O", 0.5613, 0.1341, 0.8357], ["O", 0.1655, 0.8467, 0.6278], ["Ca", 0.1712, 0.023, 0.6543], ["O", 0.3761, 0.0983, 0.6833], ["O", 0.7624, 0.8251, 0.8256], ["O", 0.6678, 0.7369, 0.897], ["Ca", 0.3099, 0.1927, 0.7204], ["Ca", 0.6814, 0.9985, 0.8201], ["O", 0.9566, 0.7385, 0.8612], ["O", 0.1479, 0.248, 0.69], ["Hf", 0.6996, 0.2329, 0.8697], ["Hf", 0.4852, 0.6773, 0.8794], ["O", 0.5911, 0.7484, 0.7764], ["Ca", 0.624, 0.1914, 0.7261], ["Ca", 0.6532, 0.6362, 0.9414], ["O", 0.1684, 0.7681, 0.9088], ["O", 0.3299, 0.6693, 0.6286], ["Ca", 0.3531, 0.7, 0.7679], ["Hf", 0.9874, 0.2226, 0.8829], ["Ca", 0.5857, 0.6633, 0.7219], ["Hf", 0.9625, 0.8984, 0.8407], ["Hf", 0.8243, 0.8292, 0.6508], ["Hf", 0.3358, 0.8275, 0.9361], ["Ca", 0.9515, 0.4818, 0.7183], ["Ca", 0.8046, 0.4898, 0.6538], ["Ca", 0.2246, 0.9429, 0.7718], ["O", 0.6535, 0.5205, 0.8045], ["Hf", 0.5267, 0.1672, 0.6518], ["O", 0.7784, 0.3593, 0.7634], ["Ca", 0.7524, 0.0112, 0.9333], ["O", 0.1494, 0.3626, 0.8551], ["O", 0.685, 0.8073, 0.6824], ["O", 0.4361, 0.1597, 0.7558], ["O", 0.3606, 0.1832, 0.6277], ["O", 0.2222, 0.3447, 0.9115], ["O", 0.5086, 0.7941, 0.8453], ["O", 0.664, 0.8276, 0.9638], ["O", 0.1874, 0.8352, 0.9645], ["O", 0.6822, 0.2828, 0.6813], ["O", 0.8489, 0.2086, 0.7267], ["Ca", 0.006, 0.8059, 0.935], ["O", 0.0184, 0.0001, 0.9644], ["O", 0.634, 0.3084, 0.9628], ["O", 0.0377, 0.499, 0.964], ["O", 0.9775, 0.9128, 0.683], ["O", 0.6794, 0.8398, 0.6247], ["O", 0.1098, 0.489, 0.6861], ["O", 0.3452, 0.5473, 0.8048], ["O", 0.0637, 0.7038, 0.7471], ["O", 0.4843, 1.0, 0.9639], ["O", 0.8322, 0.677, 0.6269], ["Hf", 0.1943, 0.4878, 0.937], ["O", 0.8054, 0.724, 0.74], ["Ca", 0.7153, 0.5541, 0.8739], ["Hf", 0.4769, 0.1671, 0.9324], ["O", 0.3747, 0.6661, 0.7199], ["O", 0.4708, 0.4826, 0.9646], ["O", 0.4188, 0.436, 0.7063], ["O", 0.5027, 0.9987, 0.6287], ["Ca", 0.3571, 0.3749, 0.6555], ["Ca", 0.8496, 0.8874, 0.7758], ["Ca", 0.5159, 0.8157, 0.6549], ["O", 0.1775, 0.6547, 0.8505], ["O", 0.8389, 0.4332, 0.8596], ["O", 0.7982, 0.2018, 0.9039], ["O", 0.651, 0.3262, 0.6245], ["Ca", 0.8383, 0.3838, 0.9368], ["O", 0.4874, 0.5187, 0.8575], ["Hf", 0.9826, 0.7923, 0.7193], ["O", 0.9799, 0.0853, 0.9136], ["Hf", 0.9224, 0.2846, 0.7673], ["Hf", 0.164, 0.1686, 0.9387], ["Hf", 0.1686, 0.5003, 0.8265], ["O", 0.3289, 0.1644, 0.965], ["O", 0.2908, 0.1298, 0.9119], ["O", 0.8401, 0.6639, 0.9653], ["O", 0.177, 0.3299, 0.6267]]}, "definitions": "The barrier for holes is the channel's valence edge less the insulator's, and that for electrons is the insulator's conduction edge less the channel's. By our own rule, the glass's valence edge passes over one filled level for every 20 anions, which in oxides usually puts it 0.2 to 0.7 eV under the highest, and with nitrogen can put it further. Its conduction edge passes over up to as many empty levels that are spread over fewer than ten atoms.", "run_times": ["r²SCAN and HSE06 on the channel's crystal (8 atoms): 8 s on 16 vCPUs (Intel Xeon).", "melt, quench and vibrations of the glass with PET-MAD, 6 runs (108 atoms): 1,564 to 2,542 s each on 4 vCPUs (AMD EPYC).", "r²SCAN relaxation of the glass in the DFT code, 6 runs (108 atoms): 190 to 633 s each on 16 vCPUs (AMD EPYC, Intel Xeon).", "levels of the glass in the DFT code, once with HSE06 and twice with dielectric-dependent PBE0, 6 runs (108 atoms): 453 to 905 s each on 16 vCPUs (AMD EPYC, Intel Xeon).", "melt and quench of the insulator on the channel with PET-MAD, 10 runs (276 atoms): 727 to 1,948 s each on 16 vCPUs (AMD EPYC, Intel Xeon).", "r²SCAN relaxation of the stack in the DFT code, 10 runs (372 atoms): 219 to 561 s each on 16 vCPUs (AMD EPYC, Intel Xeon)."]}